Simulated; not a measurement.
{"material": "amorphous Co₅₅B₂₂Fe₁₈Sc₅", "nominal_atomic_percent": {"B": 22.0, "Co": 55.0, "Fe": 18.0, "Sc": 5.0}, "how_its_cells_were_made": "The learned potential PET-OMat-S 1.0 cooled 4 melts of about 100 atoms (starting temperature 2600 to 2800 K) at 71 to 77 K/ps, with its pressure corrected to DFT's, to 45% of their starting temperature, and then to 300 K in a few ps. VASP, in r²SCAN at one k-point, with collinear spin from a ferromagnetic start, then relaxed each glass's atoms and volume at 0 K. So fast a quench leaves more disorder than a real glass has, and the composition may really crystallise or unmix.", "cell": "Number 3 of 4. One cell's values scatter about the glass's.", "atoms_in_the_cell": {"B": 22, "Co": 55, "Fe": 18, "Sc": 5}, "structure": {"method": "A learned potential's quench, relaxed in r²SCAN by VASP.", "cubic_cell_side_angstrom": 10.12, "positions_angstrom": {"B": [[7.44, 9.34, 6.35], [2.21, 6.51, 9.92], [8.0, 5.78, 6.57], [4.02, 5.28, 2.29], [2.85, 1.64, 7.17], [0.96, 0.53, 0.51], [8.71, 7.89, 8.77], [5.55, 9.39, 0.77], [9.58, 0.44, 1.53], [6.59, 1.8, 1.74], [9.3, 6.86, 7.29], [3.61, 6.99, 4.97], [5.71, 2.95, 6.53], [2.06, 9.06, 5.52], [8.87, 4.59, 3.15], [0.11, 3.15, 6.02], [3.23, 2.57, 1.12], [0.66, 7.39, 0.77], [7.46, 4.04, 8.84], [4.01, 7.86, 6.49], [6.12, 10.1, 9.2], [7.87, 2.26, 8.54]], "Co": [[8.85, 8.79, 2.27], [3.79, 8.99, 1.94], [4.43, 7.02, 3.12], [7.47, 0.21, 0.78], [9.14, 6.86, 5.29], [3.74, 5.8, 6.53], [0.59, 5.31, 0.44], [2.83, 7.27, 8.14], [7.7, 0.84, 3.13], [2.35, 6.78, 1.8], [9.48, 3.69, 9.05], [7.95, 9.87, 8.34], [1.47, 6.86, 6.1], [2.02, 4.33, 5.97], [9.46, 1.69, 7.39], [2.99, 9.58, 7.16], [7.63, 4.83, 4.76], [8.6, 4.72, 1.18], [4.11, 9.06, 4.84], [6.07, 5.48, 2.8], [1.24, 2.88, 0.19], [10.05, 0.75, 3.54], [10.01, 5.01, 7.03], [5.83, 3.02, 8.62], [2.3, 7.96, 3.77], [8.13, 8.75, 4.44], [9.1, 2.78, 4.35], [8.65, 0.69, 5.54], [6.34, 8.49, 2.46], [0.74, 4.09, 2.46], [5.25, 1.34, 0.33], [0.15, 4.87, 4.64], [1.57, 2.73, 4.35], [5.49, 9.26, 6.99], [7.18, 3.37, 2.82], [8.02, 6.61, 3.01], [4.54, 1.07, 8.13], [2.44, 5.54, 3.97], [6.83, 8.17, 9.74], [7.4, 2.82, 0.32], [6.77, 2.32, 4.9], [3.88, 3.42, 7.06], [4.37, 1.3, 5.75], [9.24, 2.43, 1.82], [2.3, 0.27, 3.92], [4.29, 9.18, 9.3], [3.08, 3.53, 2.78], [4.21, 5.08, 8.85], [4.17, 7.13, 0.33], [7.45, 7.65, 7.29], [1.59, 1.69, 2.17], [1.33, 2.87, 7.67], [0.44, 6.97, 8.84], [2.96, 4.7, 0.67], [8.74, 7.02, 0.68]], "Fe": [[5.14, 3.48, 1.5], [0.31, 8.79, 4.44], [7.99, 3.54, 6.78], [6.75, 1.24, 7.07], [6.11, 5.05, 7.25], [3.0, 0.65, 0.52], [5.25, 7.16, 8.17], [1.57, 0.77, 8.64], [8.29, 5.78, 8.75], [6.21, 10.1, 4.8], [1.21, 1.01, 5.9], [9.69, 9.13, 10.07], [3.38, 2.83, 9.23], [0.22, 6.56, 2.85], [9.39, 1.37, 9.7], [1.85, 4.98, 8.43], [1.19, 9.13, 2.01], [1.98, 8.71, 9.81]], "Sc": [[0.11, 9.06, 7.19], [6.22, 5.57, 0.29], [6.12, 7.09, 5.19], [4.58, 1.22, 3.0], [4.77, 4.19, 4.58]]}}, "density": {"method": "The volume that VASP's r²SCAN gave after the learned potential's quench.", "known_error": "Against 31 measured amorphous metals it was 3% high on average, and its root-mean-square error in a change was 9%.", "g_per_cm3": 7.54}}